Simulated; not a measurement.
{"formula": "NiZnSi", "space_group": "Pnma", "property": "plasma frequency and Fermi velocity", "method": {"name": "r²SCAN", "program": "The DFT code and BoltzTraP2 26.3.1", "known_error": "In our tests on 28 metals, its plasma frequencies missed the measured ones by 13% in the median and were mostly too high, most of all in the magnets Fe and FeSn, at 1.7 and 2.6 times the measured."}, "notes": ["BoltzTraP2 interpolated the bands from 1568 irreducible k-points. The sums over the Fermi surface are at 300 K, without spin–orbit coupling. The plasma frequency is Drude's, unscreened. All electrons are taken to have one mean free path λ, which isn't calculated. Correlations that make electrons heavier are left out."], "values": {"plasma_frequency_eV": 3.93, "rms_fermi_velocity_1e5_m_per_s": 5.17, "resistivity_times_mean_free_path_1e-16_ohm_m2": 17.6, "lowest_plasma_frequency_eV": 3.5, "highest_plasma_frequency_eV": 4.33, "resistivity_times_mean_free_path_along_best_axis_1e-16_ohm_m2": 15.7, "resistivity_times_mean_free_path_along_worst_axis_1e-16_ohm_m2": 21.4}, "structure": {"cell": {"a": 5.638, "b": 3.576, "c": 7.466}, "sites": [["Ni", "4c", 0.2175, 0.25, 0.1619], ["Zn", "4c", 0.4637, 0.25, 0.8474], ["Si", "4c", 0.3455, 0.25, 0.4607]], "relaxed_in": "r²SCAN", "starting_structure": "a calculated one from the Open Quantum Materials Database"}, "ground_state": {"method": "r²SCAN", "program": "dft", "energy_above_hull_meV_per_atom": 84, "magnetic_order": "none"}, "notes_on_the_results": {"notes": ["The plasma frequency is 4.33 eV along b, 3.93 along a and 3.50 along c, with a root mean square of 3.93. On their own k-mesh, these sums have 0.28 states per eV and atom at the Fermi level.", "The resistivity times λ is 15.7 × 10⁻¹⁶ Ω m² along b, 16.7 along a and 21.4 along c, with a harmonic mean of 17.6."]}, "run_times": {"this_property": ["r²SCAN single point with band energies, 8 runs (12 atoms, 320 k-points): from 9 s (bands at 99 k-points) to 27 s (bands at 320 k-points) on 16 vCPUs (Intel Xeon), summing to 2.5 min.", "BoltzTraP2, band interpolation and Boltzmann transport, 4 runs (12 atoms, 8 bands): from 9 s (99 irreducible k-points) to 24 s (1,568 irreducible k-points) on 4 vCPUs (AMD EPYC), summing to 56 s.", "Together these used 43 vCPU-minutes."]}}